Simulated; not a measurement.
{"series": "Ions by the loss of EtCp from M(EtCp), in the gas", "what_changes": "the central atom, M", "about": "These values are gathered from the members' own records, and the series may have further members that aren't given here. A pair of members is compared in the methods that have both. The methods disagree on it if two put it in opposite orders, each by more than any stated margin, and it's otherwise too close to tell if one is within that margin. Signs are counted likewise. A percentage is null where the mean size is within the margin. Agreement between methods doesn't show that they're right.", "quantities": [{"quantity": "the threshold at 0 K of dissociative attachment, with the electron on what is lost, in eV", "methods_and_checks": ["A threshold is the least energy that an electron has to bring for the parts at rest, with no barrier or resonance calculated, and a negative one means that the step gives out energy. Single points in PySCF, in a triple-zeta basis with diffuse functions (quadruple zeta for CCSD(T)), on ωB97X-D3(BJ) structures, with a shared spin–orbit shift and, unless the value is vertical, zero-point energy. A member may never have been made. Each ion has the lowest form that any start reached. Other isomers weren't searched for, and may lie lower. Thresholds of attachment aren't checked against measurements."], "members": [{"member": "e⁻ + Mg(EtCp) → Mg + EtCp⁻", "ωB97M-V": -0.06, "PBE0-D3(BJ)": 0.27, "r²SCAN-D4": 0.43, "B2GP-PLYP-D3(BJ)": 0.17, "CCSD(T)": 0.18}, {"member": "e⁻ + Y(EtCp) → Y + EtCp⁻", "note": "The methods disagree on the spin of Y(EtCp): the triplet is lower in r²SCAN-D4, by up to 0.20 eV. The relaxed Y(EtCp) is taken as the singlet in every method. One determinant may give only part of the spin–orbit lowering of the free Y, so thresholds that produce it may be too high.", "ωB97M-V": 2.33, "PBE0-D3(BJ)": 2.29, "r²SCAN-D4": 2.05, "B2GP-PLYP-D3(BJ)": 2.45, "CCSD(T)": 2.51}, {"member": "e⁻ + Hf(EtCp) → Hf + EtCp⁻", "note": "In the reference determinant of CCSD(T), Hf(EtCp) is a mixture of spins (⟨S²⟩ is 0.96, against 0.75 for a pure doublet), which makes CCSD(T) and B2GP-PLYP-D3(BJ) less sure. One determinant may give only part of the spin–orbit lowering of the free Hf, so thresholds that produce it may be too high.", "ωB97M-V": 2.49, "PBE0-D3(BJ)": 2.61, "r²SCAN-D4": 2.63, "B2GP-PLYP-D3(BJ)": 2.55, "CCSD(T)": 2.62}, {"member": "e⁻ + Mo(EtCp) → Mo + EtCp⁻", "ωB97M-V": 0.59, "PBE0-D3(BJ)": 0.5, "r²SCAN-D4": 0.42, "B2GP-PLYP-D3(BJ)": 0.68, "CCSD(T)": 0.58}, {"member": "e⁻ + Mn(EtCp) → Mn + EtCp⁻", "ωB97M-V": 0.42, "PBE0-D3(BJ)": 0.88, "r²SCAN-D4": 1.18, "B2GP-PLYP-D3(BJ)": 0.55, "CCSD(T)": 0.77}, {"member": "e⁻ + Ru(EtCp) → Ru + EtCp⁻", "note": "CCSD(T) is unsure, since its triples move it by 0.62 eV for this value. One determinant may give only part of the spin–orbit lowering of the free Ru, so thresholds that produce it may be too high.", "ωB97M-V": 1.61, "PBE0-D3(BJ)": 1.43, "r²SCAN-D4": 1.51, "B2GP-PLYP-D3(BJ)": 1.71, "CCSD(T)": 1.7}, {"member": "e⁻ + Co(EtCp) → Co + EtCp⁻", "note": "ωB97M-V is 0.36 eV from CCSD(T) for this value, so the main value is unsure.", "ωB97M-V": 1.28, "PBE0-D3(BJ)": 1.08, "r²SCAN-D4": 1.17, "B2GP-PLYP-D3(BJ)": 1.14, "CCSD(T)": 1.64}, {"member": "e⁻ + Rh(EtCp) → Rh + EtCp⁻", "note": "The doublet of Rh lies too close to its quartet to be sure of its spin. One determinant may give only part of the spin–orbit lowering of the free Rh, so thresholds that produce it may be too high.", "ωB97M-V": 1.56, "PBE0-D3(BJ)": 1.39, "r²SCAN-D4": 1.47, "B2GP-PLYP-D3(BJ)": 1.45, "CCSD(T)": 1.56}, {"member": "e⁻ + Ir(EtCp) → Ir + EtCp⁻", "note": "The spin–orbit shift, which is only rough for a transition metal's ions, is 0.36 eV for this value.", "ωB97M-V": 1.24, "PBE0-D3(BJ)": 1.31, "r²SCAN-D4": 1.49, "B2GP-PLYP-D3(BJ)": 1.42, "CCSD(T)": 1.37}, {"member": "e⁻ + Ni(EtCp) → Ni + EtCp⁻", "note": "In r²SCAN-D4, Ni slid away from the electronic state that it started in.", "ωB97M-V": 1.14, "PBE0-D3(BJ)": 0.95, "r²SCAN-D4": 1.07, "B2GP-PLYP-D3(BJ)": 1.05, "CCSD(T)": 1.48}, {"member": "e⁻ + Zn(EtCp) → Zn + EtCp⁻", "ωB97M-V": -1.11, "PBE0-D3(BJ)": -1.01, "r²SCAN-D4": -0.92, "B2GP-PLYP-D3(BJ)": -1.08}, {"member": "e⁻ + Al(EtCp) → Al + EtCp⁻", "ωB97M-V": 2.35, "PBE0-D3(BJ)": 2.27, "r²SCAN-D4": 2.23, "B2GP-PLYP-D3(BJ)": 2.2, "CCSD(T)": 2.22}, {"member": "e⁻ + Ga(EtCp) → Ga + EtCp⁻", "ωB97M-V": 1.85, "PBE0-D3(BJ)": 1.88, "r²SCAN-D4": 1.9, "B2GP-PLYP-D3(BJ)": 1.94, "CCSD(T)": 1.88}], "agreement": {"margin": 0.05, "all methods": {"on_each_member's_sign": {"agree": 12, "disagree": 1}, "on_each_pair's_order": {"agree": 67, "disagree": 6, "too_close_to_tell": 5}}, "PBE0-D3(BJ) against ωB97M-V": {"on_each_member's_sign": {"agree": 12, "disagree": 1}, "on_each_pair's_order": {"agree": 74, "disagree": 1, "too_close_to_tell": 3}, "mean_difference": 0.0123, "mean_absolute_difference_as_percent_of_the_mean_size": 11.4, "mean_absolute_difference_in_changes_between_members_as_percent_of_their_mean_size": 19.4}, "r²SCAN-D4 against ωB97M-V": {"on_each_member's_sign": {"agree": 12, "disagree": 1}, "on_each_pair's_order": {"agree": 69, "disagree": 2, "too_close_to_tell": 7}, "mean_difference": 0.0723, "mean_absolute_difference_as_percent_of_the_mean_size": 15.6, "mean_absolute_difference_in_changes_between_members_as_percent_of_their_mean_size": 27.1}, "B2GP-PLYP-D3(BJ) against ωB97M-V": {"on_each_member's_sign": {"agree": 12, "disagree": 1}, "on_each_pair's_order": {"agree": 74, "disagree": 0, "too_close_to_tell": 4}, "mean_difference": 0.0415, "mean_absolute_difference_as_percent_of_the_mean_size": 8.4, "mean_absolute_difference_in_changes_between_members_as_percent_of_their_mean_size": 12.2}, "CCSD(T) against ωB97M-V": {"on_each_member's_sign": {"agree": 11, "disagree": 1}, "on_each_pair's_order": {"agree": 60, "disagree": 3, "too_close_to_tell": 3}, "mean_difference": 0.142, "mean_absolute_difference_as_percent_of_the_mean_size": 11.8, "mean_absolute_difference_in_changes_between_members_as_percent_of_their_mean_size": 19.7}}}, {"quantity": "the threshold at 0 K of dissociative ionisation, in eV", "methods_and_checks": ["A threshold is the least energy that an electron has to bring for the parts at rest, with no barrier or resonance calculated, and a negative one means that the step gives out energy. Single points in PySCF, in a triple-zeta basis with diffuse functions (quadruple zeta for CCSD(T)), on ωB97X-D3(BJ) structures, with a shared spin–orbit shift and, unless the value is vertical, zero-point energy. A member may never have been made. Each ion has the lowest form that any start reached. Other isomers weren't searched for, and may lie lower. The check that follows covers only the members that are marked as within it. On 16 measured thresholds of dissociative ionisation (of halomethanes, three hydrides and three carbonyls), ωB97M-V is off by a mean of 0.25 eV (2.1%), which passes the limit of 3% that was set beforehand, as do its trends."], "members": [{"member": "e⁻ + Mg(EtCp) → Mg⁺ + EtCp + 2 e⁻", "ωB97M-V": 9.29, "PBE0-D3(BJ)": 9.45, "r²SCAN-D4": 9.38, "B2GP-PLYP-D3(BJ)": 9.44, "CCSD(T)": 9.53}, {"member": "e⁻ + Y(EtCp) → Y⁺ + EtCp + 2 e⁻", "note": "The methods disagree on the spin of Y(EtCp): the triplet is lower in r²SCAN-D4, by up to 0.20 eV. The relaxed Y(EtCp) is taken as the singlet in every method. The methods disagree on the spin of Y⁺: the triplet is lower in PBE0-D3(BJ) and r²SCAN-D4, by up to 0.10 eV. The relaxed Y⁺ is taken as the singlet in every method. Its own record has more doubts.", "ωB97M-V": 10.16, "PBE0-D3(BJ)": 10.15, "r²SCAN-D4": 9.78, "B2GP-PLYP-D3(BJ)": 10.31, "CCSD(T)": 10.35}, {"member": "e⁻ + Hf(EtCp) → Hf⁺ + EtCp + 2 e⁻", "note": "In the reference determinant of CCSD(T), Hf(EtCp) is a mixture of spins (⟨S²⟩ is 0.96, against 0.75 for a pure doublet), which makes CCSD(T) and B2GP-PLYP-D3(BJ) less sure. In ωB97M-V, Hf⁺ is a mixture of spins (⟨S²⟩ is 0.91, against 0.75 for a pure doublet), and no energy is corrected for that. Its own record has more doubts.", "ωB97M-V": 10.61, "PBE0-D3(BJ)": 10.8, "r²SCAN-D4": 10.75, "B2GP-PLYP-D3(BJ)": 10.78, "CCSD(T)": 10.78}, {"member": "e⁻ + Mo(EtCp) → Mo⁺ + EtCp + 2 e⁻", "ωB97M-V": 9.17, "PBE0-D3(BJ)": 9.3, "r²SCAN-D4": 9.47, "B2GP-PLYP-D3(BJ)": 9.38, "CCSD(T)": 9.39}, {"member": "e⁻ + Mn(EtCp) → Mn⁺ + EtCp + 2 e⁻", "ωB97M-V": 9.65, "PBE0-D3(BJ)": 9.61, "r²SCAN-D4": 9.72, "B2GP-PLYP-D3(BJ)": 9.64, "CCSD(T)": 9.9}, {"member": "e⁻ + Ru(EtCp) → Ru⁺ + EtCp + 2 e⁻", "note": "ωB97M-V is 0.49 eV from CCSD(T) for this value, so the main value is unsure. CCSD(T) is unsure, since its triples move it by 0.89 eV for this value. Its own record has more doubts.", "ωB97M-V": 10.16, "PBE0-D3(BJ)": 10.35, "r²SCAN-D4": 10.6, "B2GP-PLYP-D3(BJ)": 10.59, "CCSD(T)": 10.64}, {"member": "e⁻ + Co(EtCp) → Co⁺ + EtCp + 2 e⁻", "note": "ωB97M-V is 0.57 eV from CCSD(T) for this value, so the main value is unsure. CCSD(T) is unsure, since its triples move it by 0.66 eV for this value.", "ωB97M-V": 10.2, "PBE0-D3(BJ)": 10.31, "r²SCAN-D4": 10.72, "B2GP-PLYP-D3(BJ)": 10.29, "CCSD(T)": 10.76}, {"member": "e⁻ + Rh(EtCp) → Rh⁺ + EtCp + 2 e⁻", "note": "ωB97M-V is 0.39 eV from CCSD(T) for this value, so the main value is unsure. CCSD(T) is unsure, since its triples move it by 0.65 eV for this value. Its own record has more doubts.", "ωB97M-V": 10.33, "PBE0-D3(BJ)": 10.52, "r²SCAN-D4": 10.75, "B2GP-PLYP-D3(BJ)": 10.58, "CCSD(T)": 10.72}, {"member": "e⁻ + Ir(EtCp) → Ir⁺ + EtCp + 2 e⁻", "note": "The methods disagree on the spin of Ir⁺: the triplet is lower in ωB97M-V, by up to 0.13 eV. The relaxed Ir⁺ is taken as the quintet in every method. CCSD(T) is unsure, since its triples move it by 0.74 eV for this value. Its own record has more doubts.", "ωB97M-V": 11.77, "PBE0-D3(BJ)": 11.78, "r²SCAN-D4": 11.91, "B2GP-PLYP-D3(BJ)": 11.96, "CCSD(T)": 11.77}, {"member": "e⁻ + Ni(EtCp) → Ni⁺ + EtCp + 2 e⁻", "note": "ωB97M-V is 0.49 eV from CCSD(T) for this value, so the main value is unsure. CCSD(T) is unsure, since its triples move it by 0.61 eV for this value.", "ωB97M-V": 10.31, "PBE0-D3(BJ)": 10.39, "r²SCAN-D4": 10.92, "B2GP-PLYP-D3(BJ)": 10.43, "CCSD(T)": 10.8}, {"member": "e⁻ + Zn(EtCp) → Zn⁺ + EtCp + 2 e⁻", "ωB97M-V": 9.98, "PBE0-D3(BJ)": 9.9, "r²SCAN-D4": 10.08, "B2GP-PLYP-D3(BJ)": 9.93}, {"member": "e⁻ + Al(EtCp) → Al⁺ + EtCp + 2 e⁻", "ωB97M-V": 9.68, "PBE0-D3(BJ)": 9.97, "r²SCAN-D4": 9.96, "B2GP-PLYP-D3(BJ)": 9.81, "CCSD(T)": 9.92}, {"member": "e⁻ + Ga(EtCp) → Ga⁺ + EtCp + 2 e⁻", "ωB97M-V": 9.43, "PBE0-D3(BJ)": 9.53, "r²SCAN-D4": 9.64, "B2GP-PLYP-D3(BJ)": 9.61, "CCSD(T)": 9.58}], "agreement": {"margin": 0.05, "all methods": {"on_each_member's_sign": {"agree": 13, "disagree": 0}, "on_each_pair's_order": {"agree": 60, "disagree": 8, "too_close_to_tell": 10}}, "PBE0-D3(BJ) against ωB97M-V": {"on_each_member's_sign": {"agree": 13, "disagree": 0}, "on_each_pair's_order": {"agree": 71, "disagree": 1, "too_close_to_tell": 6}, "mean_difference": 0.102, "mean_absolute_difference_as_percent_of_the_mean_size": 1.2, "mean_absolute_difference_in_changes_between_members_as_percent_of_their_mean_size": 16.9}, "r²SCAN-D4 against ωB97M-V": {"on_each_member's_sign": {"agree": 13, "disagree": 0}, "on_each_pair's_order": {"agree": 66, "disagree": 4, "too_close_to_tell": 8}, "mean_difference": 0.226, "mean_absolute_difference_as_percent_of_the_mean_size": 2.8, "mean_absolute_difference_in_changes_between_members_as_percent_of_their_mean_size": 38.0}, "B2GP-PLYP-D3(BJ) against ωB97M-V": {"on_each_member's_sign": {"agree": 13, "disagree": 0}, "on_each_pair's_order": {"agree": 70, "disagree": 1, "too_close_to_tell": 7}, "mean_difference": 0.155, "mean_absolute_difference_as_percent_of_the_mean_size": 1.6, "mean_absolute_difference_in_changes_between_members_as_percent_of_their_mean_size": 17.2}, "CCSD(T) against ωB97M-V": {"on_each_member's_sign": {"agree": 12, "disagree": 0}, "on_each_pair's_order": {"agree": 56, "disagree": 0, "too_close_to_tell": 10}, "mean_difference": 0.282, "mean_absolute_difference_as_percent_of_the_mean_size": 2.8, "mean_absolute_difference_in_changes_between_members_as_percent_of_their_mean_size": 24.2}}}, {"quantity": "the threshold at 0 K of dissociative attachment, with the electron on what remains, in eV", "methods_and_checks": ["A threshold is the least energy that an electron has to bring for the parts at rest, with no barrier or resonance calculated, and a negative one means that the step gives out energy. Single points in PySCF, in a triple-zeta basis with diffuse functions (quadruple zeta for CCSD(T)), on ωB97X-D3(BJ) structures, with a shared spin–orbit shift and, unless the value is vertical, zero-point energy. A member may never have been made. Each ion has the lowest form that any start reached. Other isomers weren't searched for, and may lie lower. Thresholds of attachment aren't checked against measurements."], "members": [{"member": "e⁻ + Mo(EtCp) → Mo⁻ + EtCp", "ωB97M-V": 1.64, "PBE0-D3(BJ)": 1.76, "r²SCAN-D4": 1.67, "B2GP-PLYP-D3(BJ)": 1.84, "CCSD(T)": 1.6}, {"member": "e⁻ + Ru(EtCp) → Ru⁻ + EtCp", "note": "One determinant may give only part of the spin–orbit lowering of the free Ru⁻, so thresholds that produce it may be too high.", "ωB97M-V": 2.33, "PBE0-D3(BJ)": 2.27, "r²SCAN-D4": 2.25, "B2GP-PLYP-D3(BJ)": 2.58, "CCSD(T)": 2.4}, {"member": "e⁻ + Co(EtCp) → Co⁻ + EtCp", "note": "ωB97M-V is 0.36 eV from CCSD(T) for this value, so the main value is unsure.", "ωB97M-V": 1.95, "PBE0-D3(BJ)": 1.82, "r²SCAN-D4": 1.83, "B2GP-PLYP-D3(BJ)": 2.01, "CCSD(T)": 2.3}, {"member": "e⁻ + Rh(EtCp) → Rh⁻ + EtCp", "note": "One determinant may give only part of the spin–orbit lowering of the free Rh⁻, so thresholds that produce it may be too high.", "ωB97M-V": 2.22, "PBE0-D3(BJ)": 2.09, "r²SCAN-D4": 2.04, "B2GP-PLYP-D3(BJ)": 2.21, "CCSD(T)": 2.15}, {"member": "e⁻ + Ir(EtCp) → Ir⁻ + EtCp", "ωB97M-V": 1.51, "PBE0-D3(BJ)": 1.51, "r²SCAN-D4": 1.48, "B2GP-PLYP-D3(BJ)": 1.65, "CCSD(T)": 1.45}, {"member": "e⁻ + Ni(EtCp) → Ni⁻ + EtCp", "ωB97M-V": 1.75, "PBE0-D3(BJ)": 1.56, "r²SCAN-D4": 1.66, "B2GP-PLYP-D3(BJ)": 1.78, "CCSD(T)": 2.03}, {"member": "e⁻ + Al(EtCp) → Al⁻ + EtCp", "ωB97M-V": 3.7, "PBE0-D3(BJ)": 3.38, "r²SCAN-D4": 3.22, "B2GP-PLYP-D3(BJ)": 3.63, "CCSD(T)": 3.52}, {"member": "e⁻ + Ga(EtCp) → Ga⁻ + EtCp", "note": "One determinant may give only part of the spin–orbit lowering of the free Ga⁻, so thresholds that produce it may be too high.", "ωB97M-V": 3.34, "PBE0-D3(BJ)": 3.16, "r²SCAN-D4": 3.06, "B2GP-PLYP-D3(BJ)": 3.49, "CCSD(T)": 3.35}], "agreement": {"margin": 0.05, "all methods": {"on_each_member's_sign": {"agree": 8, "disagree": 0}, "on_each_pair's_order": {"agree": 25, "disagree": 2, "too_close_to_tell": 1}}, "PBE0-D3(BJ) against ωB97M-V": {"on_each_member's_sign": {"agree": 8, "disagree": 0}, "on_each_pair's_order": {"agree": 26, "disagree": 1, "too_close_to_tell": 1}, "mean_difference": -0.111, "mean_absolute_difference_as_percent_of_the_mean_size": 6.1, "mean_absolute_difference_in_changes_between_members_as_percent_of_their_mean_size": 17.0}, "r²SCAN-D4 against ωB97M-V": {"on_each_member's_sign": {"agree": 8, "disagree": 0}, "on_each_pair's_order": {"agree": 27, "disagree": 0, "too_close_to_tell": 1}, "mean_difference": -0.154, "mean_absolute_difference_as_percent_of_the_mean_size": 7.0, "mean_absolute_difference_in_changes_between_members_as_percent_of_their_mean_size": 19.9}, "B2GP-PLYP-D3(BJ) against ωB97M-V": {"on_each_member's_sign": {"agree": 8, "disagree": 0}, "on_each_pair's_order": {"agree": 27, "disagree": 1}, "mean_difference": 0.0937, "mean_absolute_difference_as_percent_of_the_mean_size": 4.9, "mean_absolute_difference_in_changes_between_members_as_percent_of_their_mean_size": 14.4}, "CCSD(T) against ωB97M-V": {"on_each_member's_sign": {"agree": 8, "disagree": 0}, "on_each_pair's_order": {"agree": 27, "disagree": 1}, "mean_difference": 0.045, "mean_absolute_difference_as_percent_of_the_mean_size": 5.7, "mean_absolute_difference_in_changes_between_members_as_percent_of_their_mean_size": 22.8}}}]}